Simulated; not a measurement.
{"formula": "Ag6Se2S", "space_group": "P4_2/mnm", "property": "Bader charges", "method": {"name": "r²SCAN, with Bader's analysis of the density", "program": "our DFT code", "known_error": "In our tests on over 100 crystals, our DFT code's and VASP's mean charges of an element differed by 0.01 e in the median, and by about 0.3 e at most, in perchlorates, where our DFT code's match a calculation with all the electrons."}, "notes": ["A Bader charge is not an oxidation state: in a salt it's usually smaller, and in an alloy it also counts how the atoms share the space.", "Our own script averages the atoms' charges, and gives any maximum of the density on a bond between two like atoms of a non-metal or metalloid to those atoms.", "The remaining notes are on the crystal's structure and ground state.", "r²SCAN puts Cu's and Ag's filled d levels too high, so such a compound's gap is typically 0.6 to 1.1 eV too narrow, and can close."], "caution": "The crystal's structure or ground state is in some doubt; see the notes after the results.", "structure": {"cell": {"a": 5.789, "c": 12.507}, "sites": [["Ag", "4f", 0.3261, 0.3261, 0], ["Ag", "8j", 0.2684, 0.2684, 0.3795], ["Se", "4e", 0, 0, 0.2903], ["S", "2a", 0, 0, 0]], "relaxed_in": "r²SCAN", "starting_structure": "a calculated one from the Alexandria database"}, "values": {"mean_charges_e": {"Ag": 0.31, "Se": -0.55, "S": -0.73}, "mean_basin_volumes_Å3": {"Ag": 22.2, "Se": 28.5, "S": 19.6}}, "ground_state": {"method": "r²SCAN", "program": "our DFT code", "energy_above_hull_meV_per_atom": 92, "magnetic_order": "none"}, "notes_on_the_results": {"notes": ["The remaining notes are on the crystal's structure and ground state.", "Another structure of this formula, one from Alexandria in space group C2/c, lies 42 meV per atom below the crystal."]}, "run_times": {"this_property": ["Our DFT code, r²SCAN single point with Bader charges (18 atoms, 100 k-points): 49 s on 4 vCPUs (Intel Xeon)."]}}